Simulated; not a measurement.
{"formula": "EuCu4P3", "space_group": "P4/mmm", "property": "Bader charges", "method": {"name": "r²SCAN, with Bader's analysis of the density", "program": "our DFT code", "known_error": "In our tests on over 100 crystals, our DFT code's and VASP's mean charges of an element differed by 0.01 e in the median, and by about 0.3 e at most, in perchlorates, where our DFT code's match a calculation with all the electrons."}, "notes": ["A Bader charge is not an oxidation state: in a salt it's usually smaller, and in an alloy it also counts how the atoms share the space.", "Our own script averages the atoms' charges, and gives any maximum of the density on a bond between two like atoms of a non-metal or metalloid to those atoms.", "Electrons between the atoms, as in an electride, count as an atom's unless the density has a maximum there.", "The remaining notes are on the crystal's structure and ground state.", "r²SCAN puts Eu's filled 4f levels too high, which narrows the gap of a compound of divalent Eu or closes it, and its volume can be 5% too small. It also binds trivalent Eu too weakly, by about 0.6 eV for each Eu atom beyond its usual error, in our test against measurement.", "r²SCAN can choose the wrong magnetic order in a metal."], "structure": {"cell": {"a": 4.011, "c": 7.426}, "sites": [["Eu", "1a", 0, 0, 0], ["Cu", "4i", 0, 0.5, 0.3255], ["P", "1b", 0, 0, 0.5], ["P", "2h", 0.5, 0.5, 0.1528]], "relaxed_in": "r²SCAN", "starting_structure": "a measured one from the Crystallography Open Database"}, "values": {"mean_charges_e": {"Eu": 1.37, "Cu": 0.26, "P": -0.8}, "mean_basin_volumes_Å3": {"Eu": 17.3, "Cu": 12.2, "P": 17.8}}, "ground_state": {"method": "r²SCAN", "program": "our DFT code", "energy_above_hull_meV_per_atom": 0, "magnetic_order": "ferromagnetic"}, "run_times": {"this_property": ["Our DFT code, r²SCAN single point with Bader charges (8 atoms, 784 k-points, spin-polarised): 69 s on 4 vCPUs (AMD EPYC)."]}}